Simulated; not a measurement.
{"formula": "LiAsO3", "space_group": "R-3", "property": "band gap under pressure", "method": {"name": "r²SCAN, from cells of slightly less and more volume with the shape and atoms relaxed, at 0 K", "program": "dft", "known_error": "In our tests of r²SCAN on nine mostly stiff crystals without moments, the gap's dE/d ln V was on average 1.0 eV from the measured one and its dE/dP 7 meV per GPa, though a soft crystal's error per GPa can be many times that."}, "notes": ["The remaining notes are on the crystal's structure and ground state.", "The gap in r²SCAN is typically 20 to 30% too narrow, by our tests."], "caution": "The crystal's structure or ground state is in some doubt; see the notes after the results.", "values": {"gap_slope_with_pressure_meV_per_GPa": 55.8, "gap_slope_with_log_volume_eV": -4.96, "least_direct_gap_slope_with_log_volume_eV": -5.02, "hydrostatic_bulk_modulus_GPa": 88.8}, "structure": {"cell": {"a": 4.814, "c": 14.187}, "sites": [["Li", "6c", 0, 0, 0.134], ["As", "6c", 0, 0, 0.3387], ["O", "18f", 0.0079, 0.3762, 0.9274]], "relaxed_in": "r²SCAN", "starting_structure": "a measured one from the Crystallography Open Database"}, "ground_state": {"method": "r²SCAN", "program": "dft", "energy_above_hull_meV_per_atom": 0, "band_gap_eV": 4.6, "magnetic_order": "none"}, "notes_on_the_results": {"notes": ["With 2% less and more volume (steps of 0.02 in ln V), and the shape and atoms relaxed, the pressure changes by +1.92 and −1.63 GPa, which is a bulk modulus of 88.8 GPa. Each 1% of volume changes a by 0.17% and c by 0.66%.", "The r²SCAN gap changes by +99 meV when squeezed and by −99 meV when stretched, so dE/d ln V is −4.96 eV and dE/dP is 55.8 meV per GPa.", "The least direct gap changes by +100 meV when squeezed and by −101 meV when stretched, so its dE/d ln V is −5.02 eV and its dE/dP is 56.5 meV per GPa.", "The remaining notes are on the crystal's structure and ground state.", "Learned potentials relaxed some other structures of this formula and put them higher, and DFT didn't calculate them, so one may still be lower."]}, "run_times": {"this_property": ["r²SCAN relaxation in a fixed cell, 5 runs (10 atoms, 432 k-points): from 5 s (1 step) to 10 s (5 steps) on 16 vCPUs, summing to 38 s.", "r²SCAN single point with band energies, 3 runs (10 atoms, 100 k-points, bands at 39 k-points): 7 to 8 s each on 4 vCPUs (AMD EPYC), summing to 23 s.", "Together these used 12 vCPU-minutes."]}}